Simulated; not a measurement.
{"formula": "CuAl2O4", "space_group": "Cm", "property": "lattice thermal conductivity", "of": {"temperature_K": 300}, "method": {"name": "the phonons' Boltzmann equation with three-phonon, four-phonon and isotope scattering but none by electrons or spins, and wave-like tunnelling between branches, on forces from r²SCAN", "program": "The DFT code, phono3py 4.13 and FourPhonon 1.3, with our own scripts for the force constants", "known_error": "In our test on six metals, against the lattice's part in published calculations that have the electrons' scattering, three came within 15% and three were about 2 to 4 times too high, and four carbides and nitrides that we checked for their high values were 4 to 9 times too high."}, "notes": ["The crystal is taken as perfectly ordered, and any mixing of its elements on one kind of site, as in a solid solution, would usually lower the conductivity, and greatly if their masses differ widely.", "The conductivity is a mean over directions, for the perfect lattice as it is at 0 K, whether or not that survives to this temperature.", "The force constants were fitted to the forces in 142 randomly displaced supercells, without the long-range forces of Born charges, which need a gap.", "The forces are those of the ferromagnetic state that was calculated, at 0 K. Heat that the spins carry is left out, and so is their scattering of phonons. That scattering would lower the lattice's part, above all where the spins are disordered.", "In r²SCAN the crystal has no gap, or one of under 0.1 eV. Heat that electrons carry, which is most of a good metal's, is left out, and so is their scattering of phonons. In our test, InAs, InSb and black phosphorus, whose calculated gaps are under 0.1 eV, came within 13% of their measured conductivities. Cu, TiC and θ-TaN came within 15% of the lattice's part in published calculations that have that scattering, but W was 4 times as high. Al was about 2 to 3.5 times as high as published even without it. TiN, HfN, TaC and NbC, which were checked for their high values, were 4 to 9 times as high as published lattice parts.", "The strongest bonds set the cubic forces' share, which says little of a loosely held atom.", "The carriers' medians are weighted by the heat that each mode carries, and that of the free path needn't be the product of the other two. These medians follow whichever modes still carry the heat, so more scattering can raise them.", "Branches are counted from the lowest at each wavevector.", "The phonons' mesh has 126 wavevectors, and a listed mode's share of the heat is that of all its equivalent wavevectors together. The modes nearest Γ also stand for the longer waves that the mesh misses, so their shares, and those of the lowest frequencies, depend on the mesh.", "Tunnelling between branches is in the conductivity, and is left out of the shares of the heat and of the medians.", "This cell is nearly made up of copies of a smaller one, whose branches it folds together, so tunnelling's share isn't settled. In our test, on structures that a learned potential relaxed and with its forces, practically pure MgO, Si and AlN in cells of 16 to 64 atoms got 11 to 25% less conductivity than in their own cells, and up to 22% of it counted as tunnelling, against under 1%.", "An element's sites are numbered in the order in which the structure lists them.", "The heat capacity and the diffusivity too are the vibrations' alone.", "The supercells' electrons are smeared by 0.2 eV, which weakens any anomaly that comes from the Fermi surface.", "Wavevectors q are in the reciprocal axes of the conventional cell.", "The remaining notes are on the crystal's structure and ground state.", "Without a U, r²SCAN can turn an insulating oxide or halide with moments into a metal.", "r²SCAN can give a metal moments that are too large, or that the real one lacks, and can choose the wrong order."], "caution": "The crystal's structure or ground state is in some doubt; see the notes after the results.", "values": {"conductivity_W_per_m_K": 4.1, "conductivity_by_axis_W_per_m_K": {"a": 4.3, "b": 4.2, "c": 3.9}, "principal_conductivities_W_per_m_K": [3.8, 4.2, 4.4], "isotopically_pure_conductivity_W_per_m_K": 4.1, "conductivity_in_100_nm_grains_W_per_m_K": 3.2, "conductivity_by_axis_within_one_100_nm_grain_W_per_m_K": {"a": 3.5, "b": 3.4, "c": 2.5}, "frequency_below_which_heat_is_carried_in_100_nm_grains_cm-1": {"50%": 87, "90%": 307}, "percent_of_heat_by_the_lowest_three_branches_in_100_nm_grains": 47, "lattice_thermal_diffusivity_mm2_per_s": 1.3, "isochoric_heat_capacity_MJ_per_m3_K": 3.09, "heat_carriers": {"median_free_path_nm": 24, "median_speed_km_per_s": 3.8, "median_lifetime_ps": 6.4, "percent_of_heat_capacity_that_carries_half_the_heat": 0.41}, "frequency_below_which_heat_is_carried_cm-1": {"50%": 71, "90%": 270}, "percent_of_heat_by_frequency_cm-1": {"0 to 50": 22, "50 to 100": 47, "100 to 150": 15, "150 to 200": 2, "200 to 250": 4, "250 to 300": 4, "300 to 350": 3, "over 350": 5}, "percent_of_heat_by_branch": {"1": 19, "2": 28, "3": 6, "4": 5, "5": 14, "6": 4, "7 to 126": 24}, "modes_that_carry_the_most_heat": [{"branch": 5, "at": "q = (0, 0, 1/3)", "equivalent_wavevectors": 2, "frequency_cm-1": 71, "speed_km_per_s": 8.5, "lifetime_ps": 18, "percent_of_heat": 10.6}, {"branch": 2, "at": "q = (0, 0, 1/3)", "equivalent_wavevectors": 2, "frequency_cm-1": 31, "speed_km_per_s": 3.9, "lifetime_ps": 42, "percent_of_heat": 5.4}, {"branch": 2, "at": "q = (0, 1/7, 0)", "equivalent_wavevectors": 2, "frequency_cm-1": 39, "speed_km_per_s": 4.7, "lifetime_ps": 25, "percent_of_heat": 4.7}, {"branch": 1, "at": "q = (0, 1/7, 1/3)", "equivalent_wavevectors": 4, "frequency_cm-1": 45, "speed_km_per_s": 4.7, "lifetime_ps": 12, "percent_of_heat": 4.1}, {"branch": 1, "at": "q = (0, 1/7, 0)", "equivalent_wavevectors": 2, "frequency_cm-1": 30, "speed_km_per_s": 3.6, "lifetime_ps": 30, "percent_of_heat": 3.2}, {"branch": 2, "at": "q = (1/3, 0, 1/3)", "equivalent_wavevectors": 2, "frequency_cm-1": 69, "speed_km_per_s": 4.5, "lifetime_ps": 17, "percent_of_heat": 3.2}, {"branch": 2, "at": "q = (1/3, 1/7, 1/3)", "equivalent_wavevectors": 4, "frequency_cm-1": 74, "speed_km_per_s": 4.1, "lifetime_ps": 11, "percent_of_heat": 2.9}, {"branch": 2, "at": "q = (1/3, 0, 0)", "equivalent_wavevectors": 2, "frequency_cm-1": 51, "speed_km_per_s": 4.1, "lifetime_ps": 14, "percent_of_heat": 2.9}], "heat_capacity_weighted_anharmonic_linewidth_percent_of_frequency": 1.9, "cubic_forces_at_classical_thermal_displacements_percent_of_harmonic": 14, "four_phonon_percent_of_heat_carrying_phonons_scattering": 7, "tunnelling_percent_of_conductivity": null}, "structure": {"cell": {"a": 9.804, "b": 5.725, "c": 14.032, "beta": 91.02}, "sites": [["Cu", "2a", 0, 0, 0], ["Cu", "2a", 0.0028, 0, 0.2468], ["Cu", "2a", 0.0116, 0, 0.6228], ["Cu", "2a", 0.3395, 0, 0.2873], ["Cu", "2a", 0.3493, 0, 0.9203], ["Cu", "2a", 0.678, 0, 0.5845], ["Al", "2a", 0.1729, 0, 0.4582], ["Al", "2a", 0.3472, 0, 0.6677], ["Al", "2a", 0.5019, 0, 0.1228], ["Al", "2a", 0.6736, 0, 0.3374], ["Al", "2a", 0.6752, 0, 0.9593], ["Al", "2a", 0.8468, 0, 0.7947], ["Al", "4b", 0.0996, 0.2519, 0.7926], ["Al", "4b", 0.2521, 0.2476, 0.125], ["Al", "4b", 0.427, 0.2542, 0.4582], ["O", "2a", 0.0068, 0, 0.388], ["O", "2a", 0.0183, 0, 0.8557], ["O", "2a", 0.1785, 0, 0.7161], ["O", "2a", 0.1836, 0, 0.1976], ["O", "2a", 0.3302, 0, 0.0544], ["O", "2a", 0.3443, 0, 0.5349], ["O", "2a", 0.5019, 0, 0.3847], ["O", "2a", 0.5317, 0, 0.8676], ["O", "2a", 0.6715, 0, 0.2076], ["O", "2a", 0.6815, 0, 0.7245], ["O", "2a", 0.8186, 0, 0.0525], ["O", "2a", 0.8574, 0, 0.5316], ["O", "4b", 0.0869, 0.2268, 0.5327], ["O", "4b", 0.0957, 0.285, 0.0471], ["O", "4b", 0.2562, 0.283, 0.8745], ["O", "4b", 0.2602, 0.2408, 0.3841], ["O", "4b", 0.4145, 0.2259, 0.1971], ["O", "4b", 0.4317, 0.2555, 0.7152]], "relaxed_in": "r²SCAN", "starting_structure": "a calculated one from the Alexandria database"}, "ground_state": {"method": "r²SCAN", "program": "dft", "energy_above_hull_meV_per_atom": 68, "magnetic_order": "ferromagnetic", "kind_of_order_is_decided_in_this_method": false}, "notes_on_the_results": {"notes": ["The direction of the lowest principal value lies 25° from c.", "The conductivity would be 6% higher without four-phonon scattering, and unchanged in the relaxation-time approximation.", "Our own correction for the longest sound waves, which phono3py's mesh samples poorly, gives 16% of the conductivity.", "The grains' walls are taken to scatter every phonon. The conductivity in grains includes 0.94 W/(m K) of tunnelling, which was calculated again with the walls' scattering added to the modes' widths. The values by axis within one grain include tunnelling.", "Tunnelling isn't calculated again for the mean values without four-phonon scattering and with one isotope of each element, but is held at 0.94 W/(m K).", "By the fitted force constants, the lowest optical mode at Γ is 70 cm⁻¹, moving the atoms mostly along a, with 52% of its kinetic energy on Cu (20% on Cu5 and 15% on Cu1), 25% on O and 22% on Al; and the lowest mode of the waves that double the cell, at q = (0, 0, 1/2), is 39 cm⁻¹, moving the atoms mostly along a, with 40% of its kinetic energy on Cu (10% on Cu6), 33% on O and 27% on Al. Under 40 cm⁻¹ the fit can be off by tens of cm⁻¹, and can hide a weak instability. A mode can be low because its atoms are heavy, so these shares needn't show which atom is held most loosely.", "A separate calculation of its harmonic spectrum, by frozen waves, found no imaginary mode at its own wavevectors.", "The remaining notes are on the crystal's structure and ground state.", "The crystal's relaxation began in space group P3m1 with 42 atoms in the primitive cell, and didn't keep that symmetry.", "The magnetic order is undecided, since the lowest states are too close to rank with confidence.", "The ground state's Fermi level lies about 0.9 eV below a gap of about 2.4 eV, with 6 holes between them for every 42 atoms."]}, "run_times": {"this_property": ["Drawing of randomly displaced supercells: 9 s on 4 vCPUs (AMD EPYC).", "r²SCAN single point, 146 runs (spin-polarised): from 61 s (126 atoms, 20 k-points) to 23 min (210 atoms, 36 k-points) on 16 vCPUs, summing to 14 h.", "phono3py and FourPhonon, phonon Boltzmann transport with three-phonon scattering and randomly sampled four-phonon processes, after a fit of force constants to given forces (42 atoms, 126 three-phonon q-points): 53 min on 16 vCPUs (Intel Xeon).", "Together these used 244 vCPU-hours."]}}